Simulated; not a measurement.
{"series": "Ions by the loss of F from CFBrX, in the gas", "what_changes": "the ligand X", "about": "These values are gathered from the members' own records, and the series may have further members that aren't given here. A pair of members is compared in the methods that have both. The methods disagree on it if two put it in opposite orders, each by more than any stated margin, and it's otherwise too close to tell if one is within that margin. Signs are counted likewise. A percentage is null where the mean size is within the margin. Agreement between methods doesn't show that they're right.", "quantities": [{"quantity": "the threshold at 0 K of dissociative attachment, with the electron on what is lost, in eV", "methods_and_checks": ["A threshold is the least energy that an electron has to bring for the parts at rest, with no barrier or resonance calculated, and a negative one means that the step gives out energy. Single points in PySCF, in a triple-zeta basis with diffuse functions (quadruple zeta for CCSD(T)), on ωB97X-D3(BJ) structures, with a shared spin–orbit shift and, unless the value is vertical, zero-point energy. A member may never have been made. Each ion has the lowest form that any start reached. Other isomers weren't searched for, and may lie lower. Thresholds of attachment aren't checked against measurements."], "members": [{"member": "e⁻ + CHFBr → CHBr + F⁻ (X = H)", "note": "The methods disagree on the spin of CHBr: the triplet is lower in PBE0-D3(BJ), by up to 0.05 eV. The relaxed CHBr is taken as the singlet in every method. In the reference determinant of CCSD(T), CHBr is a mixture of spins (⟨S²⟩ is 0.43, against 0.00 for a pure singlet), which makes CCSD(T) less sure.", "ωB97M-V": 1.48, "PBE0-D3(BJ)": 1.82, "r²SCAN-D4": 1.68, "B2GP-PLYP-D3(BJ)": 1.51, "CCSD(T)": 1.42}, {"member": "e⁻ + CFClBr → CClBr + F⁻ (X = Cl)", "ωB97M-V": 0.86, "PBE0-D3(BJ)": 1.14, "r²SCAN-D4": 1.12, "B2GP-PLYP-D3(BJ)": 0.86, "CCSD(T)": 0.75}, {"member": "e⁻ + CFBrI → CBrI + F⁻ (X = I)", "ωB97M-V": 0.99, "PBE0-D3(BJ)": 1.19, "r²SCAN-D4": 1.16, "B2GP-PLYP-D3(BJ)": 0.92, "CCSD(T)": 0.82}], "agreement": {"margin": 0.05, "all methods": {"on_each_member's_sign": {"agree": 3, "disagree": 0}, "on_each_pair's_order": {"agree": 2, "disagree": 0, "too_close_to_tell": 1}}, "PBE0-D3(BJ) against ωB97M-V": {"on_each_member's_sign": {"agree": 3, "disagree": 0}, "on_each_pair's_order": {"agree": 2, "disagree": 0, "too_close_to_tell": 1}, "mean_difference": 0.273, "mean_absolute_difference_as_percent_of_the_mean_size": 24.6, "mean_absolute_difference_in_changes_between_members_as_percent_of_their_mean_size": 22.6}, "r²SCAN-D4 against ωB97M-V": {"on_each_member's_sign": {"agree": 3, "disagree": 0}, "on_each_pair's_order": {"agree": 2, "disagree": 0, "too_close_to_tell": 1}, "mean_difference": 0.21, "mean_absolute_difference_as_percent_of_the_mean_size": 18.9, "mean_absolute_difference_in_changes_between_members_as_percent_of_their_mean_size": 14.5}, "B2GP-PLYP-D3(BJ) against ωB97M-V": {"on_each_member's_sign": {"agree": 3, "disagree": 0}, "on_each_pair's_order": {"agree": 3, "disagree": 0}, "mean_difference": -0.0133, "mean_absolute_difference_as_percent_of_the_mean_size": 3.0, "mean_absolute_difference_in_changes_between_members_as_percent_of_their_mean_size": 16.1}, "CCSD(T) against ωB97M-V": {"on_each_member's_sign": {"agree": 3, "disagree": 0}, "on_each_pair's_order": {"agree": 3, "disagree": 0}, "mean_difference": -0.113, "mean_absolute_difference_as_percent_of_the_mean_size": 10.2, "mean_absolute_difference_in_changes_between_members_as_percent_of_their_mean_size": 17.7}}}, {"quantity": "the threshold at 0 K of dissociative ionisation, in eV", "methods_and_checks": ["A threshold is the least energy that an electron has to bring for the parts at rest, with no barrier or resonance calculated, and a negative one means that the step gives out energy. Single points in PySCF, in a triple-zeta basis with diffuse functions (quadruple zeta for CCSD(T)), on ωB97X-D3(BJ) structures, with a shared spin–orbit shift and, unless the value is vertical, zero-point energy. A member may never have been made. Each ion has the lowest form that any start reached. Other isomers weren't searched for, and may lie lower. The check that follows covers only the members that are marked as within it. On 16 measured thresholds of dissociative ionisation (of halomethanes, three hydrides and three carbonyls), ωB97M-V is off by a mean of 0.25 eV (2.1%), which passes the limit of 3% that was set beforehand, as do its trends."], "members": [{"member": "e⁻ + CHFBr → CHBr⁺ + F + 2 e⁻ (X = H)", "ωB97M-V": 13.81, "PBE0-D3(BJ)": 13.87, "r²SCAN-D4": 13.9, "B2GP-PLYP-D3(BJ)": 13.7, "CCSD(T)": 13.71}, {"member": "e⁻ + CFClBr → CClBr⁺ + F + 2 e⁻ (X = Cl)", "ωB97M-V": 13.17, "PBE0-D3(BJ)": 13.14, "r²SCAN-D4": 13.13, "B2GP-PLYP-D3(BJ)": 13.04, "CCSD(T)": 13.12}, {"member": "e⁻ + CFBrI → CBrI⁺ + F + 2 e⁻ (X = I)", "ωB97M-V": 12.79, "PBE0-D3(BJ)": 12.7, "r²SCAN-D4": 12.69, "B2GP-PLYP-D3(BJ)": 12.57, "CCSD(T)": 12.63}], "agreement": {"margin": 0.05, "all methods": {"on_each_member's_sign": {"agree": 3, "disagree": 0}, "on_each_pair's_order": {"agree": 3, "disagree": 0}}, "PBE0-D3(BJ) against ωB97M-V": {"on_each_member's_sign": {"agree": 3, "disagree": 0}, "on_each_pair's_order": {"agree": 3, "disagree": 0}, "mean_difference": -0.02, "mean_absolute_difference_as_percent_of_the_mean_size": 0.5, "mean_absolute_difference_in_changes_between_members_as_percent_of_their_mean_size": 14.7}, "r²SCAN-D4 against ωB97M-V": {"on_each_member's_sign": {"agree": 3, "disagree": 0}, "on_each_pair's_order": {"agree": 3, "disagree": 0}, "mean_difference": -0.0167, "mean_absolute_difference_as_percent_of_the_mean_size": 0.6, "mean_absolute_difference_in_changes_between_members_as_percent_of_their_mean_size": 18.6}, "B2GP-PLYP-D3(BJ) against ωB97M-V": {"on_each_member's_sign": {"agree": 3, "disagree": 0}, "on_each_pair's_order": {"agree": 3, "disagree": 0}, "mean_difference": -0.153, "mean_absolute_difference_as_percent_of_the_mean_size": 1.2, "mean_absolute_difference_in_changes_between_members_as_percent_of_their_mean_size": 10.8}, "CCSD(T) against ωB97M-V": {"on_each_member's_sign": {"agree": 3, "disagree": 0}, "on_each_pair's_order": {"agree": 3, "disagree": 0}, "mean_difference": -0.103, "mean_absolute_difference_as_percent_of_the_mean_size": 0.8, "mean_absolute_difference_in_changes_between_members_as_percent_of_their_mean_size": 10.8}}}, {"quantity": "the threshold at 0 K of dissociative attachment, with the electron on what remains, in eV", "methods_and_checks": ["A threshold is the least energy that an electron has to bring for the parts at rest, with no barrier or resonance calculated, and a negative one means that the step gives out energy. Single points in PySCF, in a triple-zeta basis with diffuse functions (quadruple zeta for CCSD(T)), on ωB97X-D3(BJ) structures, with a shared spin–orbit shift and, unless the value is vertical, zero-point energy. A member may never have been made. Each ion has the lowest form that any start reached. Other isomers weren't searched for, and may lie lower. Thresholds of attachment aren't checked against measurements."], "members": [{"member": "e⁻ + CHFBr → CHBr⁻ + F (X = H)", "ωB97M-V": 3.4, "PBE0-D3(BJ)": 3.45, "r²SCAN-D4": 3.44, "B2GP-PLYP-D3(BJ)": 3.38, "CCSD(T)": 3.29}, {"member": "e⁻ + CFClBr → CClBr⁻ + F (X = Cl)", "ωB97M-V": 2.48, "PBE0-D3(BJ)": 2.49, "r²SCAN-D4": 2.46, "B2GP-PLYP-D3(BJ)": 2.41, "CCSD(T)": 2.35}, {"member": "e⁻ + CFBrI → CBrI⁻ + F (X = I)", "ωB97M-V": 2.26, "PBE0-D3(BJ)": 2.23, "r²SCAN-D4": 2.2, "B2GP-PLYP-D3(BJ)": 2.17, "CCSD(T)": 2.09}], "agreement": {"margin": 0.05, "all methods": {"on_each_member's_sign": {"agree": 3, "disagree": 0}, "on_each_pair's_order": {"agree": 3, "disagree": 0}}, "PBE0-D3(BJ) against ωB97M-V": {"on_each_member's_sign": {"agree": 3, "disagree": 0}, "on_each_pair's_order": {"agree": 3, "disagree": 0}, "mean_difference": 0.01, "mean_absolute_difference_as_percent_of_the_mean_size": 1.1, "mean_absolute_difference_in_changes_between_members_as_percent_of_their_mean_size": 7.0}, "r²SCAN-D4 against ωB97M-V": {"on_each_member's_sign": {"agree": 3, "disagree": 0}, "on_each_pair's_order": {"agree": 3, "disagree": 0}, "mean_difference": -0.0133, "mean_absolute_difference_as_percent_of_the_mean_size": 1.5, "mean_absolute_difference_in_changes_between_members_as_percent_of_their_mean_size": 8.8}, "B2GP-PLYP-D3(BJ) against ωB97M-V": {"on_each_member's_sign": {"agree": 3, "disagree": 0}, "on_each_pair's_order": {"agree": 3, "disagree": 0}, "mean_difference": -0.06, "mean_absolute_difference_as_percent_of_the_mean_size": 2.2, "mean_absolute_difference_in_changes_between_members_as_percent_of_their_mean_size": 6.1}, "CCSD(T) against ωB97M-V": {"on_each_member's_sign": {"agree": 3, "disagree": 0}, "on_each_pair's_order": {"agree": 3, "disagree": 0}, "mean_difference": -0.137, "mean_absolute_difference_as_percent_of_the_mean_size": 5.0, "mean_absolute_difference_in_changes_between_members_as_percent_of_their_mean_size": 5.3}}}]}